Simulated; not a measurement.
{"formula": "BaB12H12", "space_group": "P31c", "property": "lattice thermal conductivity", "of": {"temperature_K": 600}, "method": {"name": "the phonons' Boltzmann equation with three-phonon, four-phonon and isotope scattering, and wave-like tunnelling between branches, on forces from r²SCAN", "program": "The DFT code, and phono3py 4.13, with our own scripts for the force constants, the four-phonon rates and the isotopes' scattering", "known_error": "In our test of r²SCAN near 300 K on 44 crystals that are bonded in three dimensions, it lay typically 13% above single crystals' measured values and 50% above polycrystals', and one in ten was off by a factor of 2. None of those was a metal or a magnet, or held hydrogen. Our first tests had four-phonon rates from the quartic constants alone. With this record's method, on r²SCAN's or r²SCAN+rVV10's forces from the DFT code, 68 crystals' conductivities near 300 K lay a median of 12% above their measured values, and missed them by a factor of 1.3 on average. Most of those have no molecular ion."}, "notes": ["The crystal is taken as perfectly ordered, and any mixing of its elements on one kind of site, as in a solid solution, would usually lower the conductivity, and greatly if their masses differ widely.", "The conductivity is a mean over directions, for the perfect lattice as it is at 0 K, whether or not that survives to this temperature.", "The force constants were fitted to the forces in 48 randomly displaced supercells, with Born charges found by perturbation theory with r²SCAN.", "The strongest bonds set the cubic forces' share, which says little of a loosely held atom.", "The carriers' medians are weighted by the heat that each mode carries, and that of the free path needn't be the product of the other two. These medians follow whichever modes still carry the heat, so more scattering can raise them.", "Branches are counted from the lowest at each wavevector.", "The phonons' mesh has 75 wavevectors, and a listed mode's share of the heat is that of all its equivalent wavevectors together. The modes nearest Γ also stand for the longer waves that the mesh misses, so their shares, and those of the lowest frequencies, depend on the mesh.", "Tunnelling between branches is in the conductivity, and is left out of the shares of the heat and of the medians.", "Hydrogen's zero-point motion is large, and its effect on the force constants is left out. In our test, r²SCAN gave LiH 1.5 times its measured conductivity, and NaH 3 times a pressed pellet's.", "An element's sites are numbered in the order in which the structure lists them.", "Wavevectors q are in the reciprocal axes of the conventional cell.", "The remaining notes are on the crystal's structure and ground state.", "The gap in r²SCAN is typically 20 to 30% too narrow, by our tests."], "values": {"conductivity_W_per_m_K": 0.83, "conductivity_by_axis_W_per_m_K": {"a": 0.78, "b": 0.78, "c": 0.91}, "isotopically_pure_conductivity_W_per_m_K": 0.83, "conductivity_in_100_nm_grains_W_per_m_K": 0.74, "conductivity_by_axis_within_one_100_nm_grain_W_per_m_K": {"a": 0.71, "b": 0.71, "c": 0.8}, "frequency_below_which_heat_is_carried_in_100_nm_grains_cm-1": {"50%": 43, "90%": 74}, "percent_of_heat_by_the_lowest_three_branches_in_100_nm_grains": 61, "lattice_thermal_diffusivity_mm2_per_s": 0.33, "isochoric_heat_capacity_MJ_per_m3_K": 2.51, "heat_carriers": {"median_free_path_nm": null, "median_speed_km_per_s": 2.2, "median_lifetime_ps": null, "percent_of_heat_capacity_that_carries_half_the_heat": null}, "frequency_below_which_heat_is_carried_cm-1": {"50%": 43, "90%": 74}, "percent_of_heat_by_frequency_cm-1": {"0 to 20": 6, "20 to 30": 20, "30 to 40": 11, "40 to 50": 28, "50 to 60": 21, "60 to 70": 4, "70 to 80": 6, "over 80": 5}, "percent_of_heat_by_branch": {"1": 20, "2": 26, "3": 16, "4": 9, "5": 22, "6": 4, "7 to 150": 3}, "modes_that_carry_the_most_heat": [{"branch": 3, "at": "q = (1/5, 0, 0)", "equivalent_wavevectors": 6, "frequency_cm-1": 43, "speed_km_per_s": 3.7, "lifetime_ps": null, "percent_of_heat": null}, {"branch": 5, "at": "q = (1/5, 0, 1/3)", "equivalent_wavevectors": 12, "frequency_cm-1": 56, "speed_km_per_s": 3.4, "lifetime_ps": null, "percent_of_heat": null}, {"branch": 2, "at": "q = (1/5, 0, 0)", "equivalent_wavevectors": 6, "frequency_cm-1": 25, "speed_km_per_s": 2.3, "lifetime_ps": null, "percent_of_heat": null}, {"branch": 2, "at": "q = (1/5, 0, 1/3)", "equivalent_wavevectors": 12, "frequency_cm-1": 35, "speed_km_per_s": 2.3, "lifetime_ps": null, "percent_of_heat": null}, {"branch": 1, "at": "q = (1/5, 0, 1/3)", "equivalent_wavevectors": 12, "frequency_cm-1": 29, "speed_km_per_s": 1.9, "lifetime_ps": null, "percent_of_heat": null}, {"branch": 5, "at": "q = (0, 0, 1/3)", "equivalent_wavevectors": 2, "frequency_cm-1": 41, "speed_km_per_s": 4.2, "lifetime_ps": null, "percent_of_heat": null}, {"branch": 1, "at": "q = (1/5, 0, 0)", "equivalent_wavevectors": 6, "frequency_cm-1": 22, "speed_km_per_s": 1.9, "lifetime_ps": null, "percent_of_heat": null}, {"branch": 1, "at": "q = (0, 0, 1/3)", "equivalent_wavevectors": 2, "frequency_cm-1": 20, "speed_km_per_s": 2.0, "lifetime_ps": null, "percent_of_heat": null}], "heat_capacity_weighted_anharmonic_linewidth_percent_of_frequency": 2.1, "cubic_forces_at_classical_thermal_displacements_percent_of_harmonic": 22, "four_phonon_percent_of_heat_carrying_phonons_scattering": 12, "tunnelling_percent_of_conductivity": 20}, "structure": {"cell": {"a": 7.292, "c": 11.776}, "sites": [["Ba", "2b", "1/3", "2/3", -0.0003], ["B", "6c", 0.0848, 0.4711, 0.3477], ["B", "6c", 0.1365, 0.7194, 0.4023], ["B", "6c", 0.1797, 0.5448, 0.4887], ["B", "6c", 0.2121, 0.6998, 0.2613], ["H", "6c", 0.0016, 0.7596, 0.9223], ["H", "6c", 0.0739, 0.4586, 0.5706], ["H", "6c", 0.0902, 0.4223, 0.8249], ["H", "6c", 0.1243, 0.7243, 0.1816]], "relaxed_in": "r²SCAN", "starting_structure": "a calculated one from the Materials Project"}, "ground_state": {"method": "r²SCAN", "program": "dft", "energy_above_hull_meV_per_atom": 0, "magnetic_order": "none"}, "notes_on_the_results": {"notes": ["The isotopes' scattering is by Tamura's formula, with each atom's density of modes from our own sum over 6,666 wavevectors, in place of phono3py's widths.", "The four-phonon rates are our own sum of the golden rule. Beside the quartic constants, their amplitude has the cubic ones in second order, which cancel much of the quartic term where stiff bonds swing.", "Resonances, which the three-phonon rates already count, are subtracted from the four-phonon ones, and a rate that then falls below zero is set to zero.", "The tunnelling is calculated without the isotopes' widths, since Tamura's formula overstates those in this crystal's very narrow bands.", "The mean conductivity may not be converged, since in the relaxation-time approximation it changes by 16% between a coarser mesh of phonons and this one.", "The values by direction may not be converged either, since the mesh of phonons has only 75 wavevectors.", "The values along a and b are rough, since in the relaxation-time approximation they change by 25% between a coarser mesh of phonons and this one.", "In a piezoelectric crystal single modes' lifetimes are sensitive to the dynamical quadrupoles, which are left out. So the listed modes have no lifetimes or shares of the heat, and only the speed is given for the carriers.", "The conductivity would be 13% higher without four-phonon scattering, and unchanged in the relaxation-time approximation.", "Our own correction for the longest sound waves, which phono3py's mesh samples poorly, gives 20% of the conductivity.", "The grains' walls are taken to scatter every phonon. The conductivity in grains includes 0.16 W/(m K) of tunnelling, which was calculated again with the walls' scattering added to the modes' widths. The values by axis within one grain include tunnelling.", "Tunnelling isn't calculated again for the mean values without four-phonon scattering and with one isotope of each element, but is held at 0.16 W/(m K).", "By the fitted force constants, the lowest optical mode at Γ is 42 cm⁻¹, moving the atoms mostly perpendicular to c, with 58% of its kinetic energy on Ba and 38% on B (15% on B3 and 11% on B2); and the lowest mode of the waves that double the cell, at A, is 29 cm⁻¹, moving the atoms mostly perpendicular to c, with 53% of its kinetic energy on Ba and 43% on B (13% on B3 and 11% on B2). Under 40 cm⁻¹ the fit can be off by tens of cm⁻¹, and can hide a weak instability. A mode can be low because its atoms are heavy, so these shares needn't show which atom is held most loosely.", "A separate calculation of its harmonic spectrum, by frozen waves, found no imaginary mode at its own wavevectors."]}, "run_times": {"this_property": ["Drawing of randomly displaced supercells: 6 s on 4 vCPUs (AMD EPYC).", "r²SCAN single point, 52 runs: from 9 s (200 atoms, 3 k-points) to 40 s (250 atoms, 2×2×2 k-mesh) on 16 vCPUs (AMD EPYC), summing to 18 min.", "r²SCAN DFPT permittivity and Born charges with their ground state (50 atoms, 32 k-points, further k-points of its own for the field's response): 22 s on 16 vCPUs (AMD EPYC).", "phono3py and our own script, phonon Boltzmann transport with three-phonon scattering and randomly sampled four-phonon processes, after a fit of force constants to given forces (50 atoms, 75 three-phonon q-points): 33 min on 16 vCPUs (AMD EPYC).", "Together these used 14 vCPU-hours."]}}